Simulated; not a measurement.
{"material": "Pm-3m FeCo(110) on P6₃/mmc Ta₄AlC₃(0001)", "family": "joints between two conductors", "design": {"substrate": "Ta4AlC3", "film": "FeCo", "fit": 1}, "method": "One abrupt interface between two stoichiometric slabs in vacuum, at 0 K, with the film strained to the substrate. Indices are on the axes of each space group's standard setting. Each crystal was relaxed beforehand in r²SCAN+rVV10 in VASP. The learned potential PET-MAD ranked its faces and endings, and with D3 chose the arrangement, and but for magnetic metals and some other magnets set the film's thinning and inner displacements and each slab's far face, which DFT holds as they are. r²SCAN+rVV10 in our DFT code (PAW, 480 eV, dipole correction) relaxed up to 6 Å on each side of the interface, and the same atoms of each slab alone, for up to three pairs of endings. The values are those of the pair with the highest work of separation less the cost of its two cuts, which is the potential's less what the bare slabs gain in DFT.", "check_against_measurements": {"summary": "The works were compared with published values for 30 pairs. The 6 pairs of solid elements, whose values rest on estimated surface energies, were 0.27 J/m² off (root mean square), but the 24 of a metal on a carbide, nitride or boride, mostly measured as liquid drops and then raised by 28% (the median by which the solid metals' calculated surface energies exceed their liquids' measured surface tensions), were 1.3 J/m² too high on average, and their differences hardly beat predicting none (1.15 against 1.26 J/m²). The work functions of 41 faces, nearly all of elements, were 0.31 eV off, and 0.11 eV too low on average. Works between other compounds, and the distance, are unchecked. About a fifth of the library was added after this comparison: most of its magnets, ordered alloys and semimetals, every crystal of over 24 atoms, and those with Pr, Nd or a noble gas.", "properties": {"work of separation": {"bar": "missed, with an error in a change of 1.18 J/m², against a bar of 0.45 and 1.44 for predicting no change", "least_change_taken_as_resolved": "1.45 J/m²"}, "contact potential": {"bar": "missed, with an error in a change of 0.41 eV, against a bar of 0.30 and 0.82 for predicting no change", "least_change_taken_as_resolved": "0.45 eV"}}}, "warnings": ["Nothing tests how far the two crystals would react in time, or whether this interface could be grown. Other faces, endings or oxygen contents can give very different values."], "substrate": {"formula": "Ta4AlC3", "space_group": "P6_3/mmc", "lattice_lengths_A": [3.118, 3.118, 24.13], "face": "(0001)", "cells_in_the_ending": 1, "outer_planes_before_relaxing": "Ta, C at 1.2 Å, Ta at 2.5 Å", "on_the_relaxed_bare_face": "each element's outermost atom lies at a depth of 0.0 Å for Ta, 1.2 Å for C and 9.8 Å for Al", "bare_work_function_eV": 4.9}, "film": {"formula": "FeCo", "space_group": "Pm-3m", "lattice_lengths_A": [2.828, 2.828, 2.828], "face": "(110)", "cells_in_the_ending": 1, "outer_planes_before_relaxing": "FeCo, FeCo at 2.0 Å", "on_the_relaxed_bare_face": "each element's outermost atom lies at a depth of 0.0 Å for Fe and 0.1 Å for Co", "note": "The lattice lengths are the unstrained crystal's, and the bare levels the strained film's.", "bare_work_function_eV": 5.19}, "fit": "4 cells of FeCo(110) on 5 of Ta₄AlC₃(0001), with [001] along [1-100], in 42.1 Å² and 88 atoms; the film is strained by −2.5% and −4.5% in the plane and +3.9% along its normal", "values": {"work_of_separation_J_per_m2": 5.04, "shortest_distance_across_A": 2.5, "contact_potential_eV": 0.29}, "standard_errors": {}, "definitions": {"work_of_separation_J_per_m2": "The energy to part the interface into two relaxed slabs, with the film still strained.", "shortest_distance_across_A": "The shortest distance between an atom of the substrate and one of the film.", "contact_potential_eV": "The film's work function less the substrate's, on the bare faces that join."}, "search": ["the learned potential PET-MAD, with D3's dispersion, relaxed 32 placings of 2 pairs of endings, and has a work of separation of 5.67 J/m² for this one", "Ta₄AlC₃ ends, before relaxing and in one cell of its face, in Ta, C at 1.2 Å, Ta at 2.5 Å", "FeCo ends, before relaxing and in one cell of its face, in FeCo, FeCo at 2.0 Å", "the potential has no spin, and was given Cr in place of Fe and Ni in place of Co", "in the search, ferromagnetic FeCo kept its bulk's structure throughout"], "other_endings": ["in the same DFT with Ta₄AlC₃ ending in Al, Ta at 2.2 Å, which ranks 0.79 J/m² behind: contact potential +0.75 eV and work of separation 4.28 J/m², with a bare work function of 4.44 eV for Ta₄AlC₃ and Co–Al nearest across (its joined cell's furthest atom, of Co, moved 0.30 Å)"], "bonding": "shortest distance across 2.50 Å (Co–Ta, the film's atom first); contacts within 1.17 times their covalent radii and 0.7 Å of both atoms' shortest: Co–Ta 11.9 per nm² at 2.50–2.83 Å, Fe–Ta 23.7 per nm² at 2.57–3.09 Å", "structure": {"cell_A": [[0.0, 5.401, 0.0], [-7.796, -2.701, 0.0], [0.0, 0.0, 35.84]], "symbols": "Al Ta C Ta C Ta C Ta Al Ta C Ta C Ta C Ta Al Ta C Ta C Ta C Ta Al Ta C Ta C Ta C Ta Al Ta C Ta C Ta C Ta Fe Co Fe Co Fe Co Fe Co Fe Co Fe Co Fe Co Fe Co Fe Co Fe Co Fe Co Fe Co Fe Co Fe Co Fe Co Fe Co Fe Co Fe Co Fe Co Fe Co Fe Co Fe Co Fe Co Fe Co", "substrate_atoms": 40, "positions_from_the_learned_potential_A": [[-4.68, 0.9, 6.68], [-6.24, 0.0, 8.88], [-6.24, 1.8, 10.07], [-4.68, 0.9, 11.36], [-6.24, 0.0, 12.66], [-6.25, 1.8, 13.99], [-4.68, 0.9, 15.27], [-6.25, 0.04, 16.49], [-1.56, 0.9, 6.68], [-3.12, 0.0, 8.88], [-3.12, 1.8, 10.07], [-1.56, 0.9, 11.36], [-3.12, 0.0, 12.67], [-3.11, 1.8, 13.99], [-1.54, 0.89, 15.29], [-3.11, 0.04, 16.49], [-3.12, 3.6, 6.68], [-4.68, 2.7, 8.88], [-4.68, -0.9, 10.07], [-3.12, 3.6, 11.36], [-4.68, 2.7, 12.67], [-4.68, -0.9, 14.0], [-3.13, 3.62, 15.28], [-4.68, 2.68, 16.47], [-6.24, -1.8, 6.68], [-0.0, 0.0, 8.88], [-0.0, 1.8, 10.07], [-6.24, -1.8, 11.36], [-0.0, 0.0, 12.66], [-0.0, 1.8, 14.0], [-6.23, -1.78, 15.28], [-7.74, 2.68, 16.48], [-7.8, 0.9, 6.68], [-1.56, 2.7, 8.88], [-1.56, 4.5, 10.07], [-0.0, 3.6, 11.36], [-1.56, 2.7, 12.66], [-1.56, 4.5, 14.0], [-0.02, 3.59, 15.29], [-1.62, 2.68, 16.49], [-4.68, -0.94, 29.16], [-6.63, -2.29, 29.16], [-6.63, -0.94, 27.08], [-4.68, 3.11, 27.08], [-4.68, -0.94, 25.0], [-6.63, -2.29, 25.0], [-6.63, -0.94, 22.93], [-4.68, 3.11, 22.93], [-4.68, -0.94, 20.85], [-6.63, -2.29, 20.85], [-6.63, -0.94, 18.77], [-4.68, 3.11, 18.77], [-0.78, 4.46, 29.16], [-2.73, 3.11, 29.16], [-2.73, -0.94, 27.08], [-0.78, 3.11, 27.08], [-0.78, 4.46, 25.0], [-2.73, 3.11, 25.0], [-2.73, -0.94, 22.93], [-0.78, 3.11, 22.93], [-0.78, 4.46, 20.85], [-2.73, 3.11, 20.85], [-2.73, -0.94, 18.77], [-0.78, 3.11, 18.77], [-4.68, 1.76, 29.16], [-6.63, 0.41, 29.16], [-6.63, 1.76, 27.08], [-4.68, 0.41, 27.08], [-4.68, 1.76, 25.0], [-6.63, 0.41, 25.0], [-6.63, 1.76, 22.93], [-4.68, 0.41, 22.93], [-4.68, 1.76, 20.85], [-6.63, 0.41, 20.85], [-6.63, 1.76, 18.77], [-4.68, 0.41, 18.77], [-0.78, 1.76, 29.16], [-2.73, 0.41, 29.16], [-2.73, 1.76, 27.08], [-0.78, 0.41, 27.08], [-0.78, 1.76, 25.0], [-2.73, 0.41, 25.0], [-2.73, 1.76, 22.93], [-0.78, 0.41, 22.93], [-0.78, 1.76, 20.85], [-2.73, 0.41, 20.85], [-2.73, 1.76, 18.77], [-0.78, 0.41, 18.77]], "relaxed_positions_A": [[-4.68, 0.9, 6.68], [-6.24, 0.0, 8.88], [-6.24, 1.8, 10.07], [-4.68, 0.9, 11.36], [-6.23, 0.0, 12.68], [-6.24, 1.81, 14.0], [-4.67, 0.91, 15.29], [-6.25, 0.05, 16.48], [-1.56, 0.9, 6.68], [-3.12, 0.0, 8.88], [-3.12, 1.8, 10.07], [-1.56, 0.9, 11.36], [-3.12, 0.0, 12.68], [-3.12, 1.81, 14.01], [-1.55, 0.9, 15.28], [-3.1, 0.05, 16.48], [-3.12, 3.6, 6.68], [-4.68, 2.7, 8.88], [-4.68, -0.9, 10.07], [-3.12, 3.6, 11.36], [-4.68, 2.71, 12.68], [-4.68, -0.9, 14.03], [-3.12, 3.61, 15.31], [-4.67, 2.68, 16.55], [-6.24, -1.8, 6.68], [-0.0, 0.0, 8.88], [-0.0, 1.8, 10.07], [-6.24, -1.8, 11.36], [0.0, -0.0, 12.67], [0.0, 1.8, 14.01], [-6.23, -1.8, 15.31], [-7.77, 2.69, 16.49], [-7.8, 0.9, 6.68], [-1.56, 2.7, 8.88], [-1.56, 4.5, 10.07], [-0.0, 3.6, 11.36], [-1.56, 2.7, 12.67], [-1.56, 4.5, 14.01], [-0.01, 3.6, 15.28], [-1.57, 2.69, 16.49], [-4.68, -0.97, 29.1], [-6.62, -2.32, 29.1], [-6.62, -0.97, 27.02], [-4.68, 3.08, 27.02], [-4.68, -0.97, 24.95], [-6.62, -2.32, 24.95], [-6.62, -0.97, 22.91], [-4.67, 3.07, 22.91], [-4.68, -0.96, 20.9], [-6.63, -2.33, 20.88], [-6.64, -1.07, 18.77], [-4.68, 3.09, 19.02], [-0.78, 4.43, 29.1], [-2.73, 3.08, 29.1], [-2.73, -0.97, 27.02], [-0.78, 3.08, 27.02], [-0.78, 4.43, 24.95], [-2.73, 3.08, 24.95], [-2.72, -0.97, 22.9], [-0.77, 3.07, 22.9], [-0.78, 4.43, 20.85], [-2.72, 3.07, 20.88], [-2.72, -1.07, 18.77], [-0.73, 3.09, 18.86], [-4.68, 1.73, 29.1], [-6.62, 0.38, 29.1], [-6.62, 1.73, 27.02], [-4.68, 0.38, 27.02], [-4.68, 1.73, 24.95], [-6.62, 0.38, 24.95], [-6.62, 1.72, 22.9], [-4.67, 0.38, 22.92], [-4.67, 1.7, 20.88], [-6.62, 0.37, 20.86], [-6.59, 1.72, 18.78], [-4.68, 0.36, 18.81], [-0.78, 1.73, 29.1], [-2.73, 0.38, 29.1], [-2.73, 1.73, 27.02], [-0.78, 0.38, 27.02], [-0.78, 1.73, 24.95], [-2.73, 0.38, 24.95], [-2.72, 1.72, 22.9], [-0.77, 0.37, 22.9], [-0.78, 1.73, 20.85], [-2.73, 0.37, 20.86], [-2.77, 1.72, 18.77], [-0.83, 0.39, 18.86]], "largest_force_eV_per_A": 0.079}, "run_times": ["structure search with the learned potential PET-MAD and D3 (88 atoms): 118 s on 16 vCPUs (AMD EPYC).", "r²SCAN+rVV10 relaxation of a slab in our DFT code, 5 runs (40 to 88 atoms): 57 to 2,542 s each on 16 vCPUs (AMD EPYC, Intel Xeon).", "r²SCAN+rVV10 single point of a slab in our DFT code (88 atoms): 4,045 s on 16 vCPUs (Intel Xeon).", "r²SCAN+rVV10 single point of a slab in our DFT code, 4 runs (40 to 88 atoms): 18 to 721 s each on 16 vCPUs (AMD EPYC, Intel Xeon)."]}